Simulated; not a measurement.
{"formula": "WMnPt2", "space_group": "P4/mmm", "property": "orbital make-up of the electronic states", "method": {"name": "r²SCAN, with Löwdin's projections of the states", "program": "our DFT code", "known_error": "In our tests on 61 crystals, our DFT code and VASP agreed within 0.05 eV on a centre and 1 point on a share nine times in ten, but another choice of orbitals often changes a share by 10 to 60% of itself, and typically moves a centre by 0.1 eV, or by 0.3 for an early metal's d and 0.7 for a metal's p."}, "notes": ["Our DFT code projects the states on free atoms' orbitals, made orthogonal by Löwdin's method, and our own script averages over energy, so counts and shares are approximate.", "A shell's centre is the mean energy of the middle 80% of its filled states, over all its element's atoms, and its marks are the means around their 10% and 90% points. Its count includes its share of the bonds, so a formally empty shell has one too.", "Energies are from the Fermi level, and states are counted down to −12 eV, or −17 for W 5d. A shell may have gaps between its marks, so its centre is a mean and needn't be a level. Weight in a distant band can pull a mark far out, and the centre too.", "Densities of states are of both spins, and are converged to about 5%, except beside narrow peaks and in dips. Those at the Fermi level are averaged over about 0.1 eV, so beside a steep edge they take in its tail.", "The rest of the states lies in shells that aren't named, such as most elements' outer s, or in no orbital, as between the atoms. Most metals' empty p shells aren't projected on, so their neighbours' counts and shares take in part of that weight.", "These states are calculated without spin–orbit coupling, which would split Pt 5d and W 5d.", "The remaining notes are on the crystal's structure and ground state.", "r²SCAN can give a metal moments that are too large, or that the real one lacks, and can choose the wrong order."], "structure": {"cell": {"a": 2.759, "c": 7.872}, "sites": [["W", "1a", 0, 0, 0], ["Mn", "1b", 0, 0, 0.5], ["Pt", "2h", 0.5, 0.5, 0.2511]], "relaxed_in": "r²SCAN", "starting_structure": "a calculated one from the Alexandria database"}, "values": {"filled_shells": {"W 5d": {"electrons_per_atom": 5.0, "centre_eV": -3.29, "lower_mark_eV": -6.6, "upper_mark_eV": -0.6}, "Mn 3d": {"electrons_per_atom": 5.5, "centre_eV": -3.39, "lower_mark_eV": -5.5, "upper_mark_eV": -1.5}, "Pt 5d": {"electrons_per_atom": 8.9, "centre_eV": -4.3, "lower_mark_eV": -6.4, "upper_mark_eV": -1.9}}, "states_at_the_fermi_level_per_eV_per_atom": 0.58, "mean_states_per_eV_per_atom_in_ranges_from_the_fermi_level": {"−1.5 to 0 eV": 0.56, "−0.3 to 0 eV": 0.46, "0 to 0.3 eV": 0.45, "0 to 1.5 eV": 0.68}, "shares_at_the_fermi_level_percent": {"W 5d": 39, "Pt 5d": 29, "Mn 3d": 17, "the rest": 15}, "states_at_the_fermi_level_per_eV_per_atom_of_its_element": {"W 5d": 0.91, "Mn 3d": 0.39, "Pt 5d": 0.33}}, "ground_state": {"method": "r²SCAN", "program": "our DFT code", "energy_above_hull_meV_per_atom": 56, "magnetic_order": "antiferromagnetic"}, "notes_on_the_results": {"notes": ["Within 1.5 eV of the Fermi level the density of states, per eV and atom and averaged over about 0.1 eV, is highest (1.46) at the upper end of that range. Within 1.5 eV of the Fermi level it is lowest (0.34) at −0.30 eV."]}, "run_times": {"this_property": ["Our DFT code, r²SCAN single point with density of states (8 atoms, 9×9×9 k-mesh, 17×17×17 k-mesh for the density of states, spin-polarised): 22 s on 16 vCPUs (AMD EPYC)."]}}